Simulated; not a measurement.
{"formula": "MgIn2", "space_group": "C2/m", "property": "relaxed structure and formation energy", "method": {"name": "r²SCAN", "program": "dft", "known_error": "On alloys and other crystals with few anions or none in our tests, it missed measured formation enthalpies by 0.05 eV per atom and volumes by 1.5% on average. Its competing phases and elements may have used any of our builds. Put on one zero, their energies agreed within 0.13 meV per atom in nine of ten, but about one magnetic run in fifty ended in another state."}, "notes": ["A learned potential took the relaxation's first steps, and DFT finished it. No distortion of lower symmetry was looked for, except any that an order of spins or orbitals brings, so the crystal may be unstable against one.", "The hull is built from a list of measured and predicted phases of these elements, in the same method. Most of those were relaxed by a learned potential and then loosely by DFT, which in a few left the potential's cell as it was.", "The states at the Fermi level are averaged over about 0.1 eV.", "A label such as In1 counts that element's sites, in the structure's order.", "The formation energy is relative to hcp Mg and tetragonal In."], "structure": {"cell": {"a": 12.505, "b": 3.336, "c": 7.342, "beta": 108.26}, "sites": [["Mg", "4i", 0.0312, 0, 0.2999], ["In", "4i", 0.3195, 0, 0.363], ["In", "4i", 0.364, 0, 0.9637]], "relaxed_in": "r²SCAN", "before_relaxation": {"source": "a calculated one from the Alexandria database", "space_group": "C2/m", "cell": {"a": 11.511, "b": 3.425, "c": 7.982, "beta": 107.95}, "sites": [["Mg", "4i", 0.0226, 0, 0.2927], ["In", "4i", 0.3168, 0, 0.3785], ["In", "4i", 0.3549, 0, 0.9541]]}}, "values": {"formation_energy_eV_per_atom": -0.054, "energy_above_hull_meV_per_atom": 51, "cohesive_energy_eV_per_atom": 2.22, "band_gap_eV": 0.0, "states_at_fermi_level_per_eV_per_atom": 0.42, "unenhanced_sommerfeld_coefficient_mJ_per_K2_per_mol_of_atoms": 0.99, "density_g_per_cm3": 5.8, "volume_Å3_per_atom": 24.23, "magnetic_order": "none", "dimensions_of_bonding": 3, "is_polar": false, "nearest_neighbours_Å": {"Mg–In": 3.08}, "neighbours": {"Mg": "9 In at 3.08 to 3.49 Å and 3 Mg (1 at 3.27 and 2 at 3.34 Å) [anticuboctahedron]", "In1": "5 Mg (2 at 3.08, 2 at 3.28 and 1 at 3.49 Å) and 7 In at 3.15 to 3.47 Å [anticuboctahedron]", "In2": "4 Mg (2 at 3.14 and 2 at 3.16 Å) and 8 In at 3.15 to 3.48 Å [anticuboctahedron]"}, "lowest_mixture_of_other_formulas": [{"formula": "Mg2In5", "space_group": "P4/mbm", "share_of_atoms": 0.667, "formation_energy_eV_per_atom": -0.096, "structure_is_by_analogy": true}, {"formula": "Mg3In4", "space_group": "Cmmm", "share_of_atoms": 0.333, "formation_energy_eV_per_atom": -0.123, "structure_is_by_analogy": true}], "energy_above_that_mixture_meV_per_atom": 51}, "notes_on_the_results": {"notes": ["Another structure of this formula, one built by analogy with a form of MgAl₂, in space group I4_1/amd, lies 32 meV per atom below the crystal. That structure has a formation energy of −0.086 eV per atom and 24.0 Å³ per atom, and is listed with 12 atoms in its primitive cell. On its own mesh of k-points, that structure's gap is zero in r²SCAN.", "No lower state came from starting with parallel or opposed spins."]}, "run_times": {"relaxation_and_ground_state": ["The learned potential PET-MAD, first guess at the structure, which DFT may not use (6 atoms): 10 s on 4 vCPUs (AMD EPYC).", "r²SCAN single point, 5 runs (6 atoms): from 11 s (240 k-points, light settings) to 46 s (240 k-points, spin-polarised, light settings) on 4 vCPUs (Intel Xeon), summing to 2.0 min.", "r²SCAN single point, 4 runs (12 atoms, 120 k-points, spin-polarised, light settings): 5 to 15 s each on 16 vCPUs, summing to 41 s.", "r²SCAN relaxation, 3 runs (6 atoms): from 6 s (288 k-points, 3 steps) to 23 s (750 k-points, 17 steps) on 16 vCPUs (AMD EPYC), summing to 43 s.", "r²SCAN single point with band energies (6 atoms, 384 k-points, bands at 424 k-points): 15 s on 16 vCPUs (Intel Xeon).", "Together these used 35 vCPU-minutes."]}}